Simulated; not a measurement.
{"formula": "YScS2", "space_group": "R-3m", "property": "plasma frequency and Fermi velocity", "method": {"name": "r²SCAN", "program": "The DFT code and BoltzTraP2 26.3.1", "known_error": "In our tests on 28 metals, its plasma frequencies missed the measured ones by 13% in the median and were mostly too high, most of all in the magnets Fe and FeSn, at 1.7 and 2.6 times the measured."}, "notes": ["BoltzTraP2 interpolated the bands from 663 irreducible k-points. The sums over the Fermi surface are at 300 K, without spin–orbit coupling. The plasma frequency is Drude's, unscreened. All electrons are taken to have one mean free path λ, which isn't calculated. Correlations that make electrons heavier are left out."], "structure": {"cell": {"a": 3.796, "c": 18.624}, "sites": [["Y", "3a", 0, 0, 0], ["Sc", "3b", 0, 0, 0.5], ["S", "6c", 0, 0, 0.2446]], "relaxed_in": "r²SCAN", "starting_structure": "a calculated one from the Materials Project"}, "values": {"plasma_frequency_eV": 6.16, "rms_fermi_velocity_1e5_m_per_s": 7.57, "resistivity_times_mean_free_path_1e-16_ohm_m2": 10.4, "lowest_plasma_frequency_eV": 6.14, "highest_plasma_frequency_eV": 6.18, "resistivity_times_mean_free_path_along_best_axis_1e-16_ohm_m2": 10.2, "resistivity_times_mean_free_path_along_worst_axis_1e-16_ohm_m2": 10.5}, "ground_state": {"method": "r²SCAN", "program": "dft", "energy_above_hull_meV_per_atom": 21, "magnetic_order": "none"}, "notes_on_the_results": {"notes": ["The plasma frequency is 6.14 eV in the ab plane and 6.18 along c, with a root mean square of 6.16. On their own k-mesh, these sums have 0.49 states per eV and atom at the Fermi level.", "The resistivity times λ is 10.5 × 10⁻¹⁶ Ω m² in the ab plane and 10.2 along c, with a harmonic mean of 10.4."]}, "run_times": {"this_property": ["r²SCAN single point with band energies, 5 runs (4 atoms, 784 k-points): from 8 s (bands at 98 k-points) to 16 s (bands at 663 k-points) on 4 vCPUs (AMD EPYC), summing to 56 s.", "BoltzTraP2, band interpolation and Boltzmann transport, 3 runs (4 atoms, 5 bands): from 8 s (98 irreducible k-points) to 11 s (290 irreducible k-points) on 4 vCPUs (AMD EPYC), summing to 28 s.", "Together these used 5.6 vCPU-minutes."]}}